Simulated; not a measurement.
{"formula": "BeCdSi2P4", "space_group": "I-4", "property": "point defect", "of": {"defect": "Be on Si's site", "site": ["Si", "2b", 0, 0, 0.5]}, "method": {"name": "HSE06 supercell at one k-point, with the atoms held where r²SCAN left them after a search in PBEsol, and corrected for its size", "program": "VASP 6.6.1, with our DFT code for the band gap and the permittivities, and pydefect 0.10.1 for the correction"}, "notes": ["Charges from 0 to −2 were calculated, in a supercell of 48 atoms whose images lie 10.0 Å apart. There, at one mean-value k-point, away from Γ, VASP relaxed nine defect structures with PBEsol, and then, with r²SCAN, the best at each charge that the defect held. A relaxation stops, often at its first step in the second functional, once it is predicted to gain under 4 meV more in the first or 8 meV in the second, and that gain is counted. One that runs out of steps may have up to 50 meV left. The size correction (after Kumagai and Oba) uses a static permittivity of 11.1 to 11.3 by axis. Of two sites it is on the one that is lowest at a charge of −2, by 0.17 eV in PBEsol. Its other charges were started only there, and on another site its levels may differ.", "This Be has no valence electron left to give once the defect's charge is −2, so at 0 the further holes are on the host's atoms. Only the nearest neighbours are listed, so longer bonds may be left out.", "The remaining notes are on the crystal's structure and ground state.", "The gap in r²SCAN is typically 20 to 30% too narrow, by our tests."], "caution": "Some of these results are doubtful; see the notes after them.", "values": {"host_band_gap_eV": 2.06, "stable_charges": [0, -1, -2], "further_charges_may_be_stable": true, "transition_levels": [{"charges": "0/-1", "above_valence_band_eV": null, "below_conduction_band_eV": null}, {"charges": "-1/-2", "above_valence_band_eV": null, "below_conduction_band_eV": null}]}, "structure": {"cell": {"a": 5.376, "c": 10.466}, "sites": [["Be", "2a", 0, 0, 0], ["Cd", "2c", 0, 0.5, 0.25], ["Si", "2b", 0, 0, 0.5], ["Si", "2d", 0, 0.5, 0.75], ["P", "8g", 0.2257, 0.2668, 0.8856]], "relaxed_in": "r²SCAN", "starting_structure": "a calculated one from the Open Quantum Materials Database"}, "ground_state": {"method": "r²SCAN", "program": "our DFT code", "energy_above_hull_meV_per_atom": 48, "magnetic_order": "none"}, "notes_on_the_results": {"notes": ["VASP then ran HSE06 on three of the defect's structures and on the perfect cell, with the atoms held. Those are the states that were stable in r²SCAN or might become so, and the hybrid hasn't tested any other charge. The valence-band top is the perfect cell's highest level, moved by r²SCAN's step from its k-point to the true top, and the gap of 2.1 eV is HSE06's by our DFT code.", "A carrier is widely spread in the hybrid. In so small a cell its exchange with itself and the size correction then make its level too deep, so that isn't settled. In our tests such acceptors came out 0.15 to 0.35 eV deeper than measured.", "As the Fermi level rises through the gap, the defect's charge goes from 0 to −1, then −2. (0/−1) isn't settled, and came out 0.41 eV above the valence-band top and 1.65 eV below the conduction-band bottom. (−1/−2) isn't settled, and came out 0.77 eV above the valence-band top and 1.29 eV below the conduction-band bottom. No positive state was found to be stable in the gap.", "Counting from the valence-band top, the study from r²SCAN's energies, in the same gap, has (0/−1) at 0.25 eV; (−1/−2) at 0.59 eV.", "At a charge of −2, it has 4 P at 2.21 Å, where Si had 4 P at 2.28 Å. At a charge of −1, with one unpaired electron and 49% of the atoms' spin on five P, it has 4 P at 2.19 to 2.23 Å, where Si had 4 P at 2.28 Å. At a charge of 0, it has 4 P at 2.18 to 2.25 Å, where Si had 4 P at 2.28 Å.", "At a charge of 0 and −1 a carrier has a wide orbital, which in so small a cell gains up to 0.14 eV too much by exchange with itself, so it may be bound that much less.", "No run was made at a positive charge, since the search stops where PBEsol shows no level of the defect's own for more holes, so such a state isn't ruled out."], "on_the_method": {"known_error": "This sort of defect wasn't checked systematically, but donors' levels deeper than 0.1 eV were 0.3 eV from measured ones on average, and anion vacancies' 0.5 eV."}}, "run_times": {"this_property": ["Our DFT code, r²SCAN single point (8 atoms, 75 k-points): 6 s on 4 vCPUs (Intel Xeon Platinum 8488C).", "Our DFT code, HSE06 single point with band energies (8 atoms, 75 k-points, bands at 3 k-points): 46 s on 16 vCPUs (AMD EPYC).", "Our DFT code, r²SCAN single point with band energies (8 atoms, 128 k-points, bands at 4 k-points): 6 s on 4 vCPUs (AMD EPYC).", "Our DFT code, r²SCAN DFPT Γ-point phonons, permittivity and Born charges with their ground state (8 atoms, 5×5×5 k-mesh, further k-points of its own for the field's response): 25 s on 16 vCPUs (AMD EPYC).", "pydefect, finite-size charge corrections, 9 runs: 2 to 3 s each on 4 vCPUs (AMD EPYC), summing to 20 s.", "Its runs, timed or not, include those on the perfect crystal, and the semilocal search for the defect's structures."]}}